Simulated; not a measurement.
{"formula": "MnFe2Ti3(PO4)6", "space_group": "P1", "property": "a calculation that gave no result", "of": {"calculation": "the electrons' response", "settings": {"functional": "hse06"}}, "method": {"name": "the electrons' response in HSE06, for the crystal as relaxed in r²SCAN+U (U = 1.7 eV on Mn, 2.5 eV on Fe and 1.4 eV on Ti)", "program": "dft"}, "notes": ["The remaining notes are on the crystal's structure and ground state.", "In our tests on oxides, the gap in r²SCAN with a U missed measured ones by 0.5 eV on average, and was about as often too wide as too narrow.", "r²SCAN+U can choose the wrong magnetic order, or give one to a crystal that really has none.", "With a U, an order of the d orbitals can distort a crystal far more than it really does."], "caution": "The crystal's structure or ground state is in some doubt; see the notes after the results.", "structure": {"cell": {"a": 8.443, "b": 8.518, "c": 8.519, "alpha": 60.83, "beta": 61.1, "gamma": 61.12}, "sites": [["Mn", "1a", 0, 0, 0], ["Fe", "1a", 0.1384, 0.1439, 0.1405], ["Fe", "1a", 0.6404, 0.6451, 0.6419], ["Ti", "1a", 0.2844, 0.289, 0.2864], ["Ti", "1a", 0.4973, 0.4993, 0.4972], ["Ti", "1a", 0.7876, 0.7932, 0.7908], ["P", "1a", 0.0966, 0.6831, 0.4006], ["P", "1a", 0.1943, 0.599, 0.8956], ["P", "1a", 0.3988, 0.1008, 0.6829], ["P", "1a", 0.5935, 0.8995, 0.1921], ["P", "1a", 0.6822, 0.4027, 0.0994], ["P", "1a", 0.8958, 0.195, 0.5958], ["O", "1a", 0.025, 0.6533, 0.8319], ["O", "1a", 0.0574, 0.2008, 0.4011], ["O", "1a", 0.1035, 0.8714, 0.2445], ["O", "1a", 0.1401, 0.5227, 0.334], ["O", "1a", 0.1754, 0.7481, 0.9524], ["O", "1a", 0.1972, 0.4049, 0.0576], ["O", "1a", 0.2433, 0.1036, 0.8718], ["O", "1a", 0.2477, 0.6152, 0.4907], ["O", "1a", 0.3337, 0.1437, 0.5209], ["O", "1a", 0.3907, 0.5661, 0.7348], ["O", "1a", 0.3976, 0.0605, 0.1962], ["O", "1a", 0.4862, 0.2529, 0.617], ["O", "1a", 0.5224, 0.3344, 0.1408], ["O", "1a", 0.5569, 0.9038, 0.7017], ["O", "1a", 0.5609, 0.7373, 0.3855], ["O", "1a", 0.6137, 0.489, 0.2516], ["O", "1a", 0.6483, 0.8374, 0.0233], ["O", "1a", 0.699, 0.5615, 0.9033], ["O", "1a", 0.7359, 0.3904, 0.5604], ["O", "1a", 0.7436, 0.9576, 0.1726], ["O", "1a", 0.8327, 0.0269, 0.6479], ["O", "1a", 0.8733, 0.2483, 0.1042], ["O", "1a", 0.8975, 0.7007, 0.5571], ["O", "1a", 0.9532, 0.173, 0.7465]], "relaxed_in": "r²SCAN+U (U = 1.7 eV on Mn, 2.5 eV on Fe and 1.4 eV on Ti)", "starting_structure": "a calculated one from the Materials Project"}, "ground_state": {"method": "r²SCAN+U", "program": "dft", "energy_above_hull_meV_per_atom": 26, "magnetic_order": "antiferromagnetic"}, "notes_on_the_results": {"notes": ["It was stopped before it finished.", "The remaining notes are on the crystal's structure and ground state.", "The crystal's structure is within 0.1 Å of space group R3.", "The crystal's relaxation began in space group R3 with 36 atoms in the primitive cell, and didn't keep that symmetry."]}, "run_times": {"this_calculation": ["HSE06 single point, unfinished (72 atoms, 12 k-points, spin-polarised): 5.0 h on 16 vCPUs (Intel Xeon)."]}}